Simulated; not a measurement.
{"formula": "NaCd(BF4)F2", "space_group": "C2", "property": "refractive index and optical absorption", "method": {"name": "r²SCAN by independent particles, moved to HSE06's gap, without excitons, local fields, phonons or spin–orbit coupling", "program": "dft", "known_error": "In our tests on 54 crystals with direct gaps over 1.2 eV, it missed the refractive index measured below the gap by 3% on average, while Abbe numbers were about a quarter too high, and absorption near the edge was often only half the measured."}, "notes": ["The onsets rest on HSE06's gap, which is too narrow in such halides, and leave out excitons, which lower a real edge and so take back part of that error. In our tests on five, that gap lay from 1.5 eV under the measured edge of absorption to 0.3 above it.", "The remaining notes are on the crystal's structure and ground state.", "The gap of a halide in r²SCAN is typically 25 to 35% too narrow, by our tests."], "values": {"refractive_index_at_long_wavelengths": 1.4, "electronic_permittivity": 1.96, "refractive_index_at_589_nm": 1.41, "refractive_index_at_589_nm_by_polarisation": {"along b": 1.4, "at 36° from c": 1.4, "at 38° from a": 1.41}, "birefringence_at_long_wavelengths": 0.015, "birefringence_at_589_nm": 0.016, "abbe_number": 92, "onset_of_direct_absorption_at_1_per_μm_eV": 7.22, "onset_above_band_gap_eV": 0.9, "onset_of_direct_absorption_at_10_per_μm_eV": 7.66, "direct_absorption_at_589_nm_per_μm": 0, "efficiency_of_an_ideal_solar_cell_0.5_μm_thick_by_direct_absorption_percent": 0.0}, "structure": {"cell": {"a": 4.057, "b": 13.779, "c": 4.162, "beta": 91.54}, "sites": [["Na", "2a", 0, 0, 0], ["Cd", "2b", 0, 0.3584, 0.5], ["B", "2b", 0, 0.6639, 0.5], ["F", "2a", 0, 0.4102, 0], ["F", "2b", 0, 0.9225, 0.5], ["F", "4c", 0.1909, 0.6064, 0.7043], ["F", "4c", 0.2032, 0.7251, 0.3158]], "relaxed_in": "r²SCAN", "starting_structure": "a calculated one from the Alexandria database"}, "ground_state": {"method": "r²SCAN", "program": "dft", "energy_above_hull_meV_per_atom": 66, "magnetic_order": "none"}, "notes_on_the_results": {"notes": ["Every transition is moved up by 1.49 eV, which makes the least direct gap 7.13 eV, as in HSE06. The band gap in HSE06 is 6.32 eV, and without phonons nothing is absorbed between the two.", "The transition across r²SCAN's least direct gap, at Γ, is weak: its Kane energy 2|p|²/m is 0.04 eV, as a mean over polarisations. The first transition at that point whose mean Kane energy is 1 eV or more lies 0.09 eV higher.", "Some polarisation reaches 1 per μm at 7.19 eV, and at 7.55 eV all of them do, a spread of 0.36 eV. The first polarisation lies at 41° from a and the last along b, 90° apart.", "Up to 14 eV, the mean ε₂, smoothed by 0.1 eV, has a peak of 0.73 at 9.2 eV."]}, "run_times": {"this_property": ["HSE06 single point (9 atoms, 48 k-points): 10 s on 16 vCPUs (Intel Xeon).", "r²SCAN single point with independent-particle optics (9 atoms, 162 k-points, 65 bands, k·p interpolation between the k-points): 59 s on 4 vCPUs (Intel Xeon).", "r²SCAN single point with independent-particle optics (9 atoms, 162 k-points, 1 k-point for the optics, 19 empty bands): 31 s on 4 vCPUs (Intel Xeon).", "Together these used 8.7 vCPU-minutes."]}}